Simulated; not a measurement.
{"formula": "Sr2AuGe2Si", "space_group": "Fmmm", "property": "Bader charges", "method": {"name": "r²SCAN, with Bader's analysis of the density", "program": "our DFT code", "known_error": "In our tests on over 100 crystals, our DFT code's and VASP's mean charges of an element differed by 0.01 e in the median, and by about 0.3 e at most, in perchlorates, where our DFT code's match a calculation with all the electrons."}, "notes": ["A Bader charge is not an oxidation state: in a salt it's usually smaller, and in an alloy it also counts how the atoms share the space.", "Our own script averages the atoms' charges, and gives any maximum of the density on a bond between two like atoms of a non-metal or metalloid to those atoms.", "Electrons between the atoms, as in an electride, count as an atom's unless the density has a maximum there.", "The values leave out spin–orbit coupling."], "values": {"mean_charges_e": {"Sr": 1.41, "Au": -1.16, "Ge": -0.69, "Si": -0.28}, "mean_basin_volumes_Å3": {"Sr": 19.6, "Au": 30.4, "Ge": 26.7, "Si": 24.0}}, "structure": {"cell": {"a": 8.534, "b": 9.311, "c": 14.8}, "sites": [["Sr", "8f", 0.25, 0.25, 0.25], ["Sr", "8h", 0, 0.2501, 0], ["Au", "8i", 0, 0, 0.328], ["Ge", "16n", 0.2454, 0, 0.0835], ["Si", "8i", 0, 0, 0.1646]], "relaxed_in": "r²SCAN", "starting_structure": "a calculated one from the Open Quantum Materials Database"}, "ground_state": {"method": "r²SCAN", "program": "our DFT code", "energy_above_hull_meV_per_atom": 2, "magnetic_order": "none"}, "run_times": {"this_property": ["Our DFT code, r²SCAN single point with Bader charges (12 atoms, 288 k-points): 42 s on 4 vCPUs (AMD EPYC)."]}}